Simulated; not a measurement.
{"formula": "C6H4CdN4S2", "space_group": "P2_1/m", "property": "effective masses", "method": {"name": "r²SCAN+rVV10 without spin–orbit coupling or phonons, as the bare bands' conductivity masses, averaged over each edge's carriers at 300 K", "program": "The DFT code and BoltzTraP2 26.3.1"}, "notes": ["The layers lie in the ab plane.", "A carrier's mass is the harmonic mean over directions.", "The distance to the next band is the least at one k-point, among the states within 0.1 eV of the edge.", "Coordinates of k are in the reciprocal axes of the conventional cell.", "The remaining notes are on the crystal's structure and ground state.", "The gap in r²SCAN+rVV10 is typically 20 to 30% too narrow, by our tests."], "caution": "Some of these results are doubtful; see the notes after them.", "values": {"electron_mass_mₑ": 5.1, "electron_masses_by_direction_mₑ": {"at 11° from [10−1]": 2.8, "at 22° from the normal to the bc plane": 7.2, "along b": 12}, "electron_mass_within_layers_mₑ": 6.6, "electron_density_of_states_mass_mₑ": 7.3, "effective_density_of_conduction_states_at_300_K_per_cm3": 5e+20, "conduction_bottom_at": "near k = (0.09, 0, 0.07)", "distance_to_the_next_conduction_band_eV": 0.0, "hole_mass_mₑ": 2.3, "hole_masses_by_direction_mₑ": {"at 10° from the normal to the bc plane": 1.2, "along b": 2.7, "at 10° from c": 9.8}, "hole_mass_within_layers_mₑ": 1.8, "hole_density_of_states_mass_mₑ": 3.5, "effective_density_of_valence_states_at_300_K_per_cm3": 1.7e+20, "valence_top_at": "zone-boundary point k = (0.5, 0, −0.5)", "distance_to_the_next_valence_band_eV": 0.0}, "structure": {"cell": {"a": 5.562, "b": 12.391, "c": 6.89, "beta": 104.61}, "sites": [["Cd", "2a", 0, 0, 0], ["C", "2e", 0.1017, 0.25, 0.1157], ["C", "2e", 0.5405, 0.25, 0.3883], ["C", "4f", 0.4214, 0.1548, 0.315], ["C", "4f", 0.4382, 0.0963, 0.8096], ["N", "4f", 0.2019, 0.1548, 0.1788], ["N", "4f", 0.3515, 0.6007, 0.1022], ["H", "2e", 0.718, 0.25, 0.4985], ["H", "2e", 0.9246, 0.25, 0.0045], ["H", "4f", 0.5026, 0.0769, 0.3641], ["S", "4f", 0.1488, 0.0874, 0.6842]], "relaxed_in": "r²SCAN+rVV10", "starting_structure": "a measured one from the Crystallography Open Database"}, "ground_state": {"method": "r²SCAN+rVV10", "program": "dft", "energy_above_hull_meV_per_atom": 255, "magnetic_order": "none"}, "notes_on_the_results": {"notes": ["The remaining notes are on the crystal's structure and ground state.", "Its volume ends 5% smaller than in the measured structure from which it began. The calculation leaves out thermal and zero-point expansion."], "on_the_method": {"known_error": "We have no test on bands as narrow as its electrons', whose masses depend strongly on the functional, and whose real carriers often hop as small polarons, while in our tests the holes' masses of nine semiconductors were 13% off HSE06's."}}, "run_times": {"this_property": ["r²SCAN+rVV10 single point with band energies, 7 runs (34 atoms, 24 k-points): from 6 s (bands at 1 k-point) to 41 s (bands at 320 k-points) on 16 vCPUs (AMD EPYC), summing to 2.5 min.", "BoltzTraP2, band interpolation and Boltzmann transport (34 atoms, 9 bands, 573 irreducible k-points): 15 s on 4 vCPUs (AMD EPYC).", "Together these used 42 vCPU-minutes."]}}